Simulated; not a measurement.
{"formula": "PtPS", "space_group": "P2_13", "property": "orbital make-up of the electronic states", "method": {"name": "r²SCAN, with Löwdin's projections of the states", "program": "our DFT code", "known_error": "In our tests on 61 crystals, our DFT code and VASP agreed within 0.05 eV on a centre and 1 point on a share nine times in ten, but another choice of orbitals often changes a share by 10 to 60% of itself, and typically moves a centre by 0.1 eV, or by 0.3 for an early metal's d and 0.7 for a metal's p."}, "notes": ["Our DFT code projects the states on free atoms' orbitals, made orthogonal by Löwdin's method, and our own script averages over energy, so counts and shares are approximate.", "A shell's centre is the mean energy of the middle 80% of its filled states, over all its element's atoms, and its marks are the means around their 10% and 90% points. Its count includes its share of the bonds, so a formally empty shell has one too.", "Energies are from the Fermi level, and states are counted down to −12 eV, or −17 for P 3p and S 3p. A shell may have gaps between its marks, so its centre is a mean and needn't be a level. Weight in a distant band can pull a mark far out, and the centre too.", "Densities of states are of both spins, and are converged to about 5%, except beside narrow peaks and in dips. Those at the Fermi level are averaged over about 0.1 eV, so beside a steep edge they take in its tail.", "The rest of the states lies in shells that aren't named, such as most elements' outer s, or in no orbital, as between the atoms. Most metals' empty p shells aren't projected on, so their neighbours' counts and shares take in part of that weight.", "These states are calculated without spin–orbit coupling, which would split Pt 5d."], "values": {"filled_shells": {"Pt 5d": {"electrons_per_atom": 8.7, "centre_eV": -4.74, "lower_mark_eV": -7.2, "upper_mark_eV": -2.6}, "P 3p": {"electrons_per_atom": 3.2, "centre_eV": -5.66, "lower_mark_eV": -9.8, "upper_mark_eV": -2.3}, "S 3p": {"electrons_per_atom": 4.4, "centre_eV": -5.37, "lower_mark_eV": -8.8, "upper_mark_eV": -2.2}}, "states_at_the_fermi_level_per_eV_per_atom": 0.31, "mean_states_per_eV_per_atom_in_ranges_from_the_fermi_level": {"−1.5 to 0 eV": 0.22, "−0.3 to 0 eV": 0.57, "0 to 0.3 eV": 0.36, "0 to 1.5 eV": 0.47}, "shares_at_the_fermi_level_percent": {"Pt 5d": 42, "S 3p": 21, "P 3p": 18, "the rest": 19}, "states_at_the_fermi_level_per_eV_per_atom_of_its_element": {"Pt 5d": 0.39, "P 3p": 0.17, "S 3p": 0.2}}, "structure": {"cell": {"a": 5.841}, "sites": [["Pt", "4a", 0.0144, 0.0144, 0.0144], ["P", "4a", 0.6076, 0.6076, 0.6076], ["S", "4a", 0.397, 0.397, 0.397]], "relaxed_in": "r²SCAN", "starting_structure": "a calculated one from the Alexandria database"}, "ground_state": {"method": "r²SCAN", "program": "our DFT code", "energy_above_hull_meV_per_atom": 112, "magnetic_order": "none"}, "repeats": [{"of": "the analysis of the shells", "report": ["Our own script projected VASP's r²SCAN states of our DFT code's structure on free atoms' orbitals, made orthogonal by Löwdin's method, so counts and shares are approximate.", "Filled states per atom, of the shells that this analysis covers, with their centre, and in brackets their mean energies around the 10% and the 90% mark: Pt 5d, 8.7 electrons at −4.74 eV (−7.23 to −2.64); P 3p, 3.2 electrons at −5.65 eV (−9.80 to −2.27); S 3p, 4.4 electrons at −5.37 eV (−8.85 to −2.22).", "Energies are from the Fermi level, and states are counted down to −12 eV, or −17 for P 3p and S 3p. A shell may have gaps between its marks, and a little weight in a distant band can pull either one far out."]}, {"of": "the analysis of the Fermi level", "report": ["Our own script projected VASP's r²SCAN states of our DFT code's structure on free atoms' orbitals, made orthogonal by Löwdin's method, so counts and shares are approximate.", "States at the Fermi level, per eV and per atom of each element: Pt 5d 0.444, P 3p 0.195 and S 3p 0.227. So the states there are 42% Pt 5d, 18% P 3p, 21% S 3p and 19% in other orbitals.", "All the states, of both spins, per eV and atom: 0.356 at the Fermi level. Below it they average 0.569 over 0.3 eV and 0.222 over 1.5 eV, and above it 0.354 and 0.470.", "Within 1.5 eV of the Fermi level, and averaged over about 0.1 eV, that density is highest (0.70) at +0.90 eV. Unaveraged, it is under 0.002, as in a gap or a very light band, from about −1.95 to −0.70 eV."]}], "notes_on_the_results": {"notes": ["Within 1.5 eV of the Fermi level the density of states, per eV and atom and averaged over about 0.1 eV, is highest (0.70) at +0.90 eV. Unaveraged, it is under 0.002, as in a gap or a very light band, from about −1.97 to −0.67 eV.", "The remaining notes are on the crystal's structure and ground state.", "The crystal lies 112 meV per atom above another structure of this formula, one built by analogy with a form of PdPS, in space group Pbcn."]}, "run_times": {"this_property": ["Our DFT code, r²SCAN single point with density of states (12 atoms, 6×6×6 k-mesh, 11×11×11 k-mesh for the density of states): 27 s on 16 vCPUs (Intel Xeon)."]}}